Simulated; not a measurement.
{"about": "The threshold displacement energy is the least kinetic energy that one atom of a crystal has to be given for a defect to be left behind. It decides which ions and electrons damage the crystal in plasma etching, ion implantation and electron microscopy, and it depends strongly on the direction of the kick.", "case": "B, bonded to 4 N, in BN (zinc blende structure), kicked in one direction (random direction 2, along [−1 0.15 0.55], 46° from pointing at a bonded neighbour)", "series": ["Displacing B, bonded to 4 N, in BN (zinc blende structure), as the kick's direction (indexed in cubic axes) changes", "Displacing an atom A, bonded to 4 X, in crystals AX of the zinc blende structure, with the kick's direction fixed (random direction 2, along [−1 0.15 0.55], 46° from pointing at a bonded neighbour), as the crystal changes"], "method": "Born–Oppenheimer molecular dynamics in r²SCAN, in VASP (plane waves to 400 eV, the PAW files B_GW, N_GW_new, the Γ point alone, no spin, and Gaussian smearing of 0.1 eV), in a cell of 184 atoms at the lattice constants of r²SCAN. One atom of the relaxed crystal is given the kick, and our own velocity Verlet integrator moves the atoms on VASP's forces. Friction on the half of the atoms that lie farthest from the kick stands in for the rest of the crystal. A trajectory ends once every atom is back on a site of its own element, though not necessarily its first one, or once the damage has stopped changing. What is left is then relaxed, and counts as damage if an atom is still out of place and the cell lies over 0.5 eV above the perfect one. The kick is raised in strides of 20%, or more while no atom gets far, and the first stride that leaves damage is halved. Where an atom first went over 1.8 bonds and came back, at under two thirds of the threshold, the kicks 9.5% on either side are tried too.", "limits": "The nuclei are classical and start at rest, with no thermal or zero-point motion, which would blur the threshold. The electrons stay in their lowest state without spin, so excited states and doping play no part. The cell as a whole is neutral, though a vacancy and an interstitial in it can take opposite charges. Damage counts as lasting if it's still there at the end, however small the barrier to its healing, so much of it may not survive at room temperature. A stronger kick doesn't always leave more damage, and a narrow window of damage can be missed between the kicks that were tried, or below them.", "tests_of_the_method": "The cell's size, the friction and the rules for ending a trajectory were tested without DFT, on 180 thresholds in eight classical models of Si, diamond, SiC, GaN, CdTe, quartz and MgO, against longer runs in cells of about 4,000 atoms with no friction, and with the damage relaxed in both. Of the thresholds for any damage, 60% were the same and 86% within 20%, but 8% differed by over a factor of 1.5, and those for a vacancy and an interstitial did about as well. In the same models a search in steps of 9.5% found a lower window of damage in a tenth of the cases, a median 30% lower. The PAW files' errors at short range are from two free atoms' energy in r²SCAN, in VASP at 400 eV, less that with all electrons, in PySCF. Of 24 relaxed vacancy–interstitial pairs that were drawn at random (in Al2O3, AlN, GaAs, Ge, MgO, Si3N4, SiC, SiGe, SiO2), and run for 0.5 ps at about 250 K, 24 lasted. ", "lab_check": "In tetrahedral semiconductors this method passed its check against measurements. It sets r²SCAN's least threshold for a vacancy and an interstitial, over 10 to 16 directions, against one study's least threshold for each atom, as measured by irradiation with electrons: Si in Si, 10.4 against 12.9 eV (−19%, Loferski and Rappaport, Phys. Rev. 111, 432 (1958)); Ge in Ge, 9.52 against 14.5 eV (−34%, Loferski and Rappaport, Phys. Rev. 111, 432 (1958)); C in diamond, 31.1 against 35 eV (−11%, Phys. Rev. B 14, 3690 (1976)); C in SiC (3C), 18 against 21 eV (−14%, Limoge, C. R. Physique 9, 370 (2008)); As in GaAs, 10.4 against 10 eV (+4%, Barry et al., IEEE Trans. Nucl. Sci. 37, 1726 (1990)); P in InP, 10.4 against 8 eV (+30%, Massarani and Bourgoin, Phys. Rev. B 34, 2470 (1986)); Ga in GaN, 23.7 against 19 eV (+25%, IEEE Trans. Nucl. Sci. (2002)). The median error is 19%, against a pass mark of 25%. Of the 13 pairs whose measured values differ by a factor of 1.5 or more, 11 are in the right order, against a mark of 80%, and the error in their log ratios is 32% of those ratios' size, against a mark of 50%. Our rule for an empty site was changed after InP's first results had been seen. That is 7 of the 14 atoms that were planned, and the rest were left out for their cost and their little use in chips. Indium in InP wasn't among them, as its two measurements disagree (3 to 4 eV, and 6.7), but our 10.4 eV is at least 55% over both, and with 6.7 the pairs' order would just miss its mark. Our damage may be among any element and has to last only a picosecond or less, whereas a measurement is put down to one element, and sees only defects that last far longer.", "crystal_in_r²SCAN": {"name": "BN (zinc blende structure)", "axes_in_which_directions_are_indexed_Å": {"a": [3.609, 0.0, 0.0], "b": [0.0, 3.609, 0.0], "c": [0.0, 0.0, 3.609]}, "volume_per_atom_Å³": 5.88, "masses_Da": {"B": 10.81, "N": 14.01}, "shortest_distance_between_the_supercell's_images_Å": 11.1, "the_struck_atom's_bonds_Å": {"N": [1.56, 1.56, 1.56, 1.56]}, "the_struck_atom's_Bader_charge": 2.19, "mean_Bader_charges": {"B": 2.19, "N": -2.19}}, "direction": {"name": "random direction 2, along [−1 0.15 0.55], 46° from pointing at a bonded neighbour", "unit_vector": [-0.869, 0.134, 0.476], "atoms_near_its_line": [{"element": "N", "ahead_Å": 0.48, "aside_Å": 1.49}, {"element": "N", "ahead_Å": 1.09, "aside_Å": 1.12}, {"element": "B", "ahead_Å": 2.43, "aside_Å": 0.79}, {"element": "N", "ahead_Å": 2.9, "aside_Å": 0.72}, {"element": "B", "ahead_Å": 4.24, "aside_Å": 1.26}]}, "threshold_displacement_energy_in_r²SCAN": {"for_any_lasting_damage": {"eV": 93.0, "between_eV": [88.7, 97.2]}, "for_a_vacancy_and_an_interstitial": {"eV": 93.0, "between_eV": [88.7, 97.2]}, "about": "Each is the middle of the two kicks that it lies between. The second needs an empty site: one that is left over when as many sites as possible are each given an atom of their own, within 0.8 of their shortest bond, or 0.65 for an atom of another element that has a nearer site. The second is usually sought up to three times the first, or 153 eV. The first also counts switched bonds and swapped atoms, if they cost over 0.5 eV. Either counts damage among any of the crystal's elements, and not only the struck one."}, "kicks_tried_in_r²SCAN": [{"kick_eV": 11.9, "outcome": "no damage: the crystal healed", "farthest_move_of_the_struck_atom_Å": 1.29, "most_kinetic_energy_of_another_atom_eV": 1.3, "fs": 53, "steps": 39, "drift_in_energy_as_percent_of_the_kick": 0.1}, {"kick_eV": 14.3, "outcome": "no damage: the crystal healed", "farthest_move_of_the_struck_atom_Å": 1.5, "most_kinetic_energy_of_another_atom_eV": 1.2, "fs": 58, "steps": 43, "drift_in_energy_as_percent_of_the_kick": 0.2}, {"kick_eV": 17.2, "outcome": "no damage: the crystal healed", "farthest_move_of_the_struck_atom_Å": 1.69, "most_kinetic_energy_of_another_atom_eV": 1.8, "fs": 63, "steps": 47, "drift_in_energy_as_percent_of_the_kick": 0.1}, {"kick_eV": 20.6, "outcome": "no damage: the crystal healed", "farthest_move_of_the_struck_atom_Å": 1.83, "most_kinetic_energy_of_another_atom_eV": 2.6, "fs": 67, "steps": 51, "drift_in_energy_as_percent_of_the_kick": -0.3}, {"kick_eV": 24.8, "outcome": "no damage: the crystal healed", "farthest_move_of_the_struck_atom_Å": 1.94, "most_kinetic_energy_of_another_atom_eV": 2.8, "fs": 68, "steps": 55, "drift_in_energy_as_percent_of_the_kick": -0.4}, {"kick_eV": 29.7, "outcome": "no damage: the crystal healed", "farthest_move_of_the_struck_atom_Å": 2.03, "most_kinetic_energy_of_another_atom_eV": 5.2, "fs": 64, "steps": 56, "drift_in_energy_as_percent_of_the_kick": -0.4}, {"kick_eV": 35.7, "outcome": "no damage: the crystal healed", "farthest_move_of_the_struck_atom_Å": 2.11, "most_kinetic_energy_of_another_atom_eV": 8.8, "fs": 53, "steps": 53, "drift_in_energy_as_percent_of_the_kick": 0.5}, {"kick_eV": 42.8, "outcome": "no damage: the crystal healed", "farthest_move_of_the_struck_atom_Å": 2.19, "most_kinetic_energy_of_another_atom_eV": 13.8, "fs": 51, "steps": 59, "drift_in_energy_as_percent_of_the_kick": -0.2}, {"kick_eV": 51.4, "outcome": "no damage: the crystal healed", "farthest_move_of_the_struck_atom_Å": 2.27, "most_kinetic_energy_of_another_atom_eV": 20.2, "fs": 144, "steps": 111, "drift_in_energy_as_percent_of_the_kick": -0.6}, {"kick_eV": 61.6, "outcome": "no damage: the crystal healed", "farthest_move_of_the_struck_atom_Å": 2.36, "most_kinetic_energy_of_another_atom_eV": 27.8, "fs": 114, "steps": 108, "drift_in_energy_as_percent_of_the_kick": -0.3}, {"kick_eV": 74.0, "outcome": "no damage: the crystal healed", "farthest_move_of_the_struck_atom_Å": 2.69, "most_kinetic_energy_of_another_atom_eV": 36.2, "fs": 120, "steps": 120, "drift_in_energy_as_percent_of_the_kick": -0.4}, {"kick_eV": 88.7, "outcome": "no damage: the crystal healed, after 3 B atoms had changed places", "farthest_move_of_the_struck_atom_Å": 3.33, "most_kinetic_energy_of_another_atom_eV": 44.3, "fs": 145, "steps": 147, "drift_in_energy_as_percent_of_the_kick": -0.3}, {"kick_eV": 97.2, "outcome": "damage (empty sites: 1 N; atoms between sites or sharing one: 2 N)", "farthest_move_of_the_struck_atom_Å": 3.93, "most_kinetic_energy_of_another_atom_eV": 48.2, "stored_energy_eV": 15.45, "fs": 279, "steps": 188, "drift_in_energy_as_percent_of_the_kick": -0.8}, {"kick_eV": 106.0, "outcome": "damage (empty sites: 1 N; atoms between sites or sharing one: 2 N)", "farthest_move_of_the_struck_atom_Å": 4.59, "most_kinetic_energy_of_another_atom_eV": 51.2, "stored_energy_eV": 15.45, "fs": 256, "steps": 187, "drift_in_energy_as_percent_of_the_kick": -0.6}], "course_of_the_weakest_damaging_kick_in_r²SCAN": {"kick_eV": 97.2, "columns": ["fs", "the struck atom's distance from its site, Å", "its kinetic energy, eV", "the cell's potential energy, eV"], "rows": [[2.17, 0.89, 87.94, 9.15], [3.01, 1.21, 83.95, 12.73], [4.45, 1.76, 73.5, 21.77], [7.01, 2.5, 16.67, 50.52], [10.07, 2.82, 9.1, 29.9], [15.35, 3.29, 5.23, 47.93], [23.05, 3.8, 1.72, 61.53], [34.42, 3.87, 0.65, 80.28], [51.45, 3.4, 0.84, 60.23], [76.62, 2.89, 0.06, 57.96], [114.61, 2.55, 0.66, 48.54], [172.57, 2.6, 0.78, 40.98], [258.46, 2.53, 0.06, 31.97]], "highest_potential_energy": {"eV": 80.7, "as_percent_of_the_kick": 83, "fs": 36.2, "the_struck_atom's_distance_from_its_site_Å": 3.83}, "most_kinetic_energy_of_another_atom": {"element": "N", "eV": 48.16, "fs": 8.8}, "closest_approaches_Å": {"B–B": 1.05, "B–N": 0.78, "N–N": 1.05}, "error_of_the_PAW_files_for_two_free_atoms_that_close_as_percent_of_the_kick": {"B–B": 0.1, "B–N": 0.8, "N–N": 0.3}}, "what_it_leaves_in_r²SCAN": {"kick_eV": 97.2, "the_struck_atom_ends": "on another site of its own element, 2.5 Å from its start", "empty_sites": [{"element": "N", "from_the_struck_atom's_site_Å": 2.99}], "atoms_out_of_place": 2, "those_atoms": [{"atom": "another N (number 163)", "moved_Å": 4.71, "nearest_site": "N", "from_that_site_Å": 0.65, "from_the_nearest_empty_site_or_its_periodic_image_Å": 4.71, "shares_that_site_with_number": 63, "neighbours_Å": [["N", 1.31], ["B", 1.39], ["B", 1.39]]}, {"atom": "another N (number 63)", "moved_Å": 0.66, "nearest_site": "N", "from_that_site_Å": 0.66, "from_the_nearest_empty_site_or_its_periodic_image_Å": 4.19, "shares_that_site_with_number": 163, "neighbours_Å": [["N", 1.31], ["B", 1.39], ["B", 1.39]]}], "atoms_that_took_a_like_atom's_site": 2, "stored_energy_eV": 15.45, "stored_as_percent_of_the_kick": 16}, "energies_by_method": {"about": "Single points in VASP, without spin, on the r²SCAN structures from the kick of 97.2 eV, each less the perfect cell's energy in the same method. They show how far the methods agree on the energies behind the threshold, and aren't thresholds themselves.", "potential_energy_of_its_highest_frame": {"r²SCAN": {"eV": 80.7}, "PBEsol": {"eV": 77.11, "percent_over_r²SCAN": -4.5}, "RPBE": {"eV": 78.27, "percent_over_r²SCAN": -3.0}, "HSE06": {"eV": 81.49, "percent_over_r²SCAN": 1.0}, "with_other_settings": {"r²SCAN on four k-points": {"eV": 80.72, "percent_over_r²SCAN": 0.0}}, "the_methods_agree_on_its_sign": true}, "energy_stored_in_the_relaxed_damage": {"r²SCAN": {"eV": 15.46}, "PBEsol": {"eV": 14.86, "percent_over_r²SCAN": -3.8}, "RPBE": {"eV": 15.28, "percent_over_r²SCAN": -1.1}, "HSE06": {"eV": 15.41, "percent_over_r²SCAN": -0.3}, "with_other_settings": {"r²SCAN on four k-points": {"eV": 15.46, "percent_over_r²SCAN": 0.0}}, "the_methods_agree_on_its_sign": true}, "spin": "In r²SCAN, a start from parallel moments on the atoms around the damage finds no lower state with spin."}, "projectiles_from_r²SCAN's_threshold_for_any_damage": {"about": "The least energy with which each could hand a free atom of this element 93.0 eV, in one head-on collision. These aren't a real ion's thresholds: it loses energy on its way in and pushes on several atoms at once, but in a compound can hand on more by way of another element's atom.", "ions_eV": {"H": 298.0, "He": 118.0, "B": 93.0, "F": 101.0, "Ar": 139.0, "As": 211.0, "Xe": 331.0}, "electron_keV": 343.0}, "structures": {"about": "Lengths are in Å, positions are Cartesian, and atoms are counted from 0.", "primitive_cell": {"symbols": ["B", "N"], "cell": [[0.0, 1.8044, 1.8044], [1.8044, 0.0, 1.8044], [1.8044, 1.8044, 0.0]], "positions": [[0.0, 0.0, 0.0], [0.9022, 0.9022, 0.9022]]}, "struck_atom_of_the_primitive_cell": 0, "supercell_in_primitive_vectors": [[5, -2, -3], [3, 3, -2], [4, -2, 2]], "struck_atom_of_the_supercell": {"number": 0, "starts_at": [0.0, 0.0, 0.0]}, "supercell_after_the_kick_of_97.2_eV": {"symbols": ["B", "N", "B", "N", "B", "N", "B", "N", "B", "N", "B", "N", "B", "N", "B", "N", "B", "N", "B", "N", "B", "N", "B", "N", "B", "N", "B", "N", "B", "N", "B", "N", "B", "N", "B", "N", "B", "N", "B", "N", "B", "N", "B", "N", "B", "N", "B", "N", "B", "N", "B", "N", "B", "N", "B", "N", "B", "N", "B", "N", "B", "N", "B", "N", "B", "N", "B", "N", "B", "N", "B", "N", "B", "N", "B", "N", "B", "N", "B", "N", "B", "N", "B", "N", "B", "N", "B", "N", "B", "N", "B", "N", "B", "N", "B", "N", "B", "N", "B", "N", "B", "N", "B", "N", "B", "N", "B", "N", "B", "N", "B", "N", "B", "N", "B", "N", "B", "N", "B", "N", "B", "N", "B", "N", "B", "N", "B", "N", "B", "N", "B", "N", "B", "N", "B", "N", "B", "N", "B", "N", "B", "N", "B", "N", "B", "N", "B", "N", "B", "N", "B", "N", "B", "N", "B", "N", "B", "N", "B", "N", "B", "N", "B", "N", "B", "N", "B", "N", "B", "N", "B", "N", "B", "N", "B", "N", "B", "N", "B", "N", "B", "N", "B", "N"], "cell": [[-9.0221, 3.6089, 5.4133], [1.8044, 1.8044, 10.8266], [0.0, 10.8266, 3.6089]], "positions": [[-1.75, -0.04, 1.84], [0.91, 0.9, 0.91], [0.01, 1.8, 1.81], [0.9, 2.7, 2.71], [0.0, 5.41, 1.8], [0.9, 6.32, 2.7], [-1.81, 1.8, 3.61], [-0.91, 2.7, 4.5], [-0.01, 3.61, 3.61], [0.87, 4.54, 4.51], [0.01, 1.81, 5.41], [0.89, 2.72, 6.32], [-3.62, 3.62, 3.62], [-2.71, 4.51, 4.51], [-1.81, 5.41, 3.61], [-0.91, 6.32, 4.51], [0.0, 7.22, 3.61], [0.9, 8.12, 4.51], [-1.81, 3.6, 5.42], [-0.92, 4.51, 6.32], [-0.02, 5.42, 5.41], [0.89, 6.31, 6.31], [-0.01, 3.61, 7.22], [0.89, 4.51, 8.13], [-5.41, 3.61, 5.42], [-4.51, 4.51, 6.33], [-3.61, 5.41, 5.42], [-2.7, 6.32, 6.31], [-1.8, 7.21, 5.41], [-0.9, 8.12, 6.31], [0.01, 9.01, 5.42], [0.9, 9.91, 6.31], [-3.63, 3.59, 7.24], [-2.74, 4.52, 8.16], [-1.82, 5.4, 7.24], [-0.91, 6.31, 8.13], [-0.01, 7.2, 7.22], [0.88, 8.09, 8.12], [-1.82, 3.59, 9.04], [-0.91, 4.49, 9.95], [0.0, 5.41, 9.02], [0.89, 6.3, 9.93], [0.04, 3.65, 10.79], [0.88, 4.49, 11.73], [-7.21, 5.42, 5.42], [-6.31, 6.31, 6.32], [-5.41, 7.22, 5.42], [-4.5, 8.15, 6.29], [-3.6, 9.02, 5.4], [-2.7, 9.95, 6.29], [0.01, 10.83, 3.61], [-0.91, 11.73, 6.3], [-7.2, 3.61, 7.23], [-6.28, 4.49, 8.15], [-5.39, 5.42, 7.24], [-4.5, 6.42, 8.05], [-3.61, 7.26, 7.18], [-2.69, 8.15, 8.1], [-1.79, 9.03, 7.22], [-0.89, 9.93, 8.12], [0.02, 10.82, 7.22], [0.91, 11.73, 8.12], [-5.43, 3.39, 9.0], [-4.5, 3.85, 9.92], [-3.58, 5.63, 9.01], [-2.63, 6.43, 9.92], [-1.76, 7.27, 9.03], [-0.87, 8.15, 9.93], [0.02, 9.03, 9.03], [0.92, 9.93, 9.92], [-3.59, 3.38, 10.85], [-2.73, 4.48, 11.7], [-1.82, 5.43, 10.81], [-0.91, 6.32, 11.73], [0.0, 7.22, 10.83], [0.9, 8.12, 11.73], [-1.88, 3.68, 12.68], [-0.91, 4.5, 13.52], [-0.01, 5.42, 12.63], [0.89, 6.31, 13.53], [-7.22, 7.21, 7.22], [-6.33, 8.14, 8.11], [-5.41, 9.02, 7.22], [-4.5, 9.92, 8.1], [-3.6, 10.83, 7.21], [-2.7, 11.73, 8.11], [-7.19, 5.42, 9.04], [-6.39, 6.43, 9.93], [-5.43, 7.26, 9.01], [-4.51, 8.14, 9.92], [-3.6, 9.03, 9.01], [-2.69, 9.92, 9.92], [-1.79, 10.83, 9.02], [-0.89, 11.73, 9.92], [-5.44, 5.63, 10.86], [-4.52, 6.43, 11.81], [-3.59, 7.27, 10.85], [-2.69, 8.15, 11.74], [-1.79, 9.03, 10.83], [-0.89, 9.93, 11.73], [0.01, 10.83, 10.82], [0.91, 11.74, 11.73], [-3.64, 5.44, 12.62], [-2.71, 6.32, 13.53], [-1.8, 7.22, 12.63], [-0.9, 8.12, 13.54], [0.01, 9.02, 12.63], [0.91, 9.92, 13.53], [-7.22, 10.83, 7.21], [-6.32, 11.73, 8.11], [-5.42, 12.64, 7.22], [-4.51, 13.53, 8.12], [-7.23, 9.03, 9.02], [-6.32, 9.92, 9.91], [-5.41, 10.81, 9.0], [-4.51, 11.69, 9.89], [-3.61, 12.63, 9.02], [-2.71, 13.53, 9.93], [-7.26, 7.27, 10.82], [-6.33, 8.15, 11.74], [-5.42, 9.03, 10.83], [-4.51, 9.92, 11.73], [-3.6, 10.81, 10.81], [-2.69, 11.7, 11.72], [-1.8, 12.63, 10.82], [-0.91, 13.53, 11.73], [-7.2, 5.42, 12.62], [-6.32, 6.33, 13.54], [-5.41, 7.28, 12.67], [-4.51, 8.16, 13.57], [-3.6, 9.03, 12.64], [-2.7, 9.93, 13.54], [-1.79, 10.8, 12.62], [-0.86, 11.7, 13.54], [0.01, 12.63, 12.63], [0.89, 13.53, 13.55], [-5.42, 5.42, 14.43], [-4.51, 6.32, 15.34], [-3.61, 7.23, 14.45], [-2.7, 8.12, 15.34], [-1.8, 9.02, 14.44], [-0.89, 9.92, 15.34], [0.02, 10.81, 14.44], [0.9, 11.74, 15.34], [-7.22, 12.63, 9.02], [-6.31, 13.52, 9.92], [-7.22, 10.81, 10.82], [-6.33, 11.7, 11.72], [-5.41, 12.57, 10.79], [-4.52, 13.41, 11.65], [-7.23, 9.03, 12.63], [-6.32, 9.92, 13.54], [-5.42, 10.81, 12.63], [-4.51, 11.7, 13.54], [-3.6, 12.57, 12.61], [-2.61, 13.42, 13.56], [-7.22, 7.23, 14.44], [-6.32, 8.12, 15.35], [-5.41, 9.04, 14.45], [-4.51, 9.93, 15.35], [-3.61, 10.81, 14.44], [-2.67, 11.72, 15.34], [-1.81, 12.51, 14.38], [-4.5, 15.99, 13.55], [-7.25, 12.58, 12.63], [-6.39, 13.42, 13.53], [-7.23, 10.81, 14.44], [-6.33, 11.7, 15.35], [-5.43, 12.58, 14.45], [-4.5, 13.42, 15.41], [-7.22, 9.02, 16.24], [-6.32, 9.91, 17.15], [-5.42, 10.82, 16.25], [-4.51, 11.71, 17.16], [-3.61, 12.59, 16.27], [-2.69, 13.53, 17.13], [-7.19, 14.43, 14.42], [-6.28, 15.36, 15.31], [-7.22, 12.63, 16.24], [-6.32, 13.54, 17.14], [-5.4, 14.43, 16.22], [-4.51, 15.34, 17.14], [-7.21, 14.44, 18.04], [-6.32, 15.34, 18.95]]}}, "run_times": ["r²SCAN relaxation of the crystal's own cell in VASP (2 atoms): 31 s on 16 vCPUs (AMD EPYC).", "r²SCAN relaxation in VASP (184 atoms): 177 s on 32 vCPUs (Intel Xeon).", "a leg of a r²SCAN trajectory in VASP, 18 runs (184 atoms): 763 to 3,685 s each on 32 vCPUs (AMD EPYC, Intel Xeon).", "r²SCAN relaxation after a trajectory, in VASP, 2 runs (184 atoms): 264 to 870 s each on 32 vCPUs (AMD EPYC).", "single points in VASP (r²SCAN, PBEsol, RPBE), 3 runs (184 atoms): 93 to 431 s each on 32 vCPUs (AMD EPYC, Intel Xeon).", "single point in VASP (r²SCAN), 4 runs (184 atoms): 126 to 227 s each on 32 vCPUs (AMD EPYC, Intel Xeon).", "single points in VASP (r²SCAN, HSE06), 3 runs (184 atoms): 455 to 567 s each on 32 vCPUs (AMD EPYC).", "r²SCAN single point in VASP, with Bader's charges by critic2 (184 atoms): 85 s on 32 vCPUs (AMD EPYC)."]}